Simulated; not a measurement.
{"formula": "Ca3LaIn2", "space_group": "Pmc2_1", "property": "relaxed structure and formation energy", "method": {"name": "r²SCAN", "program": "dft", "known_error": "On alloys and other crystals with few anions or none in our tests, it missed measured formation enthalpies by 0.05 eV per atom and volumes by 1.5% on average. Its competing phases and elements may have used any of our builds. Put on one zero, their energies agreed within 0.13 meV per atom in nine of ten, but about one magnetic run in fifty ended in another state."}, "notes": ["A learned potential took the relaxation's first steps, and DFT finished it. No distortion of lower symmetry was looked for, except any that an order of spins or orbitals brings, so the crystal may be unstable against one.", "The hull is built from a list of measured and predicted phases of these elements, in the same method. Most of those were relaxed by a learned potential and then loosely by DFT, which in a few left the potential's cell as it was.", "The states at the Fermi level are averaged over about 0.1 eV.", "A label such as Ca1 counts that element's sites, in the structure's order.", "The formation energy is relative to fcc Ca, double hcp La and tetragonal In.", "Our list of phases has no other structure of this formula, so none was compared."], "values": {"formation_energy_eV_per_atom": -0.479, "energy_above_hull_meV_per_atom": 39, "cohesive_energy_eV_per_atom": 2.98, "band_gap_eV": 0.0, "states_at_fermi_level_per_eV_per_atom": 0.82, "unenhanced_sommerfeld_coefficient_mJ_per_K2_per_mol_of_atoms": 1.94, "density_g_per_cm3": 4.13, "volume_Å3_per_atom": 32.72, "magnetic_order": "none", "dimensions_of_bonding": 3, "is_polar": true, "nearest_neighbours_Å": {"Ca–In": 3.21, "La–In": 3.38}, "neighbours": {"Ca1": "5 In (2 at 3.38, 1 at 3.39 and 2 at 3.79 Å) and 8 Ca at 3.65 to 3.88 Å", "Ca2": "4 In (2 at 3.22, 1 at 3.26 and 1 at 3.32 Å), 4 Ca (1 at 3.65, 1 at 3.80 and 2 at 3.92 Å) and 4 La (2 at 3.74 and 2 at 3.87 Å)", "Ca3": "4 In (1 at 3.21, 1 at 3.31 and 2 at 3.33 Å), 6 Ca (2 at 3.66, 2 at 3.84 and 2 at 3.92 Å) and 2 La at 3.80 and 3.86 Å", "La": "5 In (1 at 3.38, 2 at 3.39 and 2 at 3.70 Å), 6 Ca at 3.74 to 3.87 Å and 2 La at 3.84 Å", "In1": "5 Ca at 3.26 to 3.39 Å and 4 La (2 at 3.39 and 2 at 3.70 Å)", "In2": "8 Ca (6 at 3.21 to 3.38 and 2 at 3.79 Å) and 1 La at 3.38 Å"}, "lowest_mixture_of_other_formulas": [{"formula": "Ca2In", "space_group": "Pnma", "share_of_atoms": 0.5, "formation_energy_eV_per_atom": -0.468, "structure_is_from": "the Materials Project"}, {"formula": "CaLaIn", "space_group": "P6_3/mmc", "share_of_atoms": 0.5, "formation_energy_eV_per_atom": -0.569, "structure_is_from": "OQMD"}], "energy_above_that_mixture_meV_per_atom": 39}, "structure": {"cell": {"a": 5.327, "b": 9.932, "c": 7.421}, "sites": [["Ca", "2a", 0, 0.0579, 0], ["Ca", "2a", 0, 0.31, 0.3577], ["Ca", "2b", 0.5, 0.1766, 0.7007], ["La", "2b", 0.5, 0.4501, 0.058], ["In", "2a", 0, 0.3646, 0.7994], ["In", "2b", 0.5, 0.1434, 0.2564]], "relaxed_in": "r²SCAN", "before_relaxation": {"source": "a calculated one from the Alexandria database", "space_group": "Pmc2_1", "cell": {"a": 5.371, "b": 10.009, "c": 7.279}, "sites": [["Ca", "2a", 0, 0.0531, 0], ["Ca", "2a", 0, 0.3101, 0.3563], ["Ca", "2b", 0.5, 0.1786, 0.7072], ["La", "2b", 0.5, 0.4534, 0.0633], ["In", "2a", 0, 0.3641, 0.8096], ["In", "2b", 0.5, 0.1426, 0.2519]]}}, "notes_on_the_results": {"notes": ["No lower state came from starting with parallel or opposed spins."]}, "run_times": {"relaxation_and_ground_state": ["The learned potential PET-MAD, first guess at the structure, which DFT may not use (12 atoms): 11 s on 4 vCPUs (AMD EPYC).", "r²SCAN single point, 6 runs (12 atoms): from 20 s (96 k-points, light settings) to 64 s (45 k-points, spin-polarised) on 4 vCPUs (AMD EPYC), summing to 3.9 min.", "r²SCAN single point, 6 runs: from 17 s (12 atoms, 90 k-points, spin-polarised, light settings) to 32 s (24 atoms, 48 k-points, spin-polarised, light settings) on 16 vCPUs (AMD EPYC), summing to 2.5 min.", "r²SCAN relaxation (12 atoms, 96 k-points, 5 steps): 15 s on 16 vCPUs (AMD EPYC).", "r²SCAN single point with band energies (12 atoms, 120 k-points, bands at 135 k-points): 29 s on 16 vCPUs (AMD EPYC).", "Together these used 68 vCPU-minutes."]}}